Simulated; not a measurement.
{"formula": "Zr6RuIr", "space_group": "I4/mmm", "property": "optical response and colour of a metal", "method": {"name": "r²SCAN", "program": "dft", "known_error": "In our tests on 21 metals, its reflectance near 633 nm missed the measured one by 4 percentage points in the median, but by 19 to 28 in copper, TiN and AuAl₂, and in an earlier test by 38 in VN."}, "notes": ["The spectrum is that of independent particles, without local fields or spin–orbit coupling. The free electrons' damping isn't calculated, but taken as 0.1 eV. The transitions between bands are smeared by 0.1 eV, and their lifetimes, which would smooth peaks and dips, are left out.", "A reflectance is a flat surface's at normal incidence, and the colour is that of its mirror reflection in daylight. They and ε are means over polarisations. The film is free-standing and has that mean ε, and the sunlight is AM1.5G. The sphere is far smaller than the wavelength, and a value for a range is a mean over photon energy.", "The lowest plasmon is taken as the first energy at which ε₁ rises through zero with an ε₂ under 2, or under 5 if that zero is sharp. The strongest peak of energy loss can lie far higher. Over 8 eV ε₁ often grazes zero, so the plasmon can be many eV wide, and another zero could have counted. Its energy hasn't been tested against measurement."], "structure": {"cell": {"a": 4.651, "c": 14.941}, "sites": [["Zr", "4e", 0, 0, 0.249], ["Zr", "8g", 0, 0.5, 0.1089], ["Ru", "2a", 0, 0, 0], ["Ir", "2b", 0, 0, 0.5]], "relaxed_in": "r²SCAN", "starting_structure": "a calculated one from the Alexandria database"}, "values": {"unscreened_plasma_energy_of_free_electrons_eV": 3.92, "least_unscreened_plasma_energy_over_polarisations_eV": 3.03, "polarisation_of_plasmon_and_onset": "across c", "lowest_plasmon_eV": 13.09, "interband_onset_eV": null, "reflectance_percent": {"450 nm": 55, "550 nm": 58, "633 nm": 58, "650 nm": 58}, "permittivity_at_633_nm": {"ε1": 0.7, "ε2": 27}, "interband_ε2": {"0.5 eV": 84, "0.75 eV": 62, "1 eV": 37, "1.25 eV": 28, "1.5 eV": 25, "2 eV": 27, "3 eV": 16, "5 eV": 11}, "colour_CIELAB": {"L*": 81, "a*": -1, "b*": 3, "C*": 4}, "sunlight_absorbed_by_an_opaque_piece_percent": 39, "daylight_through_a_10_nm_film_percent": 18, "width_of_hyperbolic_range_eV": 0.0, "absorption_of_a_small_sphere_in_water_um2_per_um3": {"400 to 700 nm": 13, "700 to 1350 nm": 4.9}, "mean_interband_ε2_from_800_to_2500_nm": 44}, "ground_state": {"method": "r²SCAN", "program": "dft", "energy_above_hull_meV_per_atom": 73, "magnetic_order": "none"}, "notes_on_the_results": {"notes": ["The free electrons' plasma energy is 3.92 eV (4.3 across c and 3.0 along c). The plasmon is given for light polarised across c, where the crystal conducts best. That polarisation's ε₁ first rises through zero at 1.47 eV, but with an ε₂ of 26 that is too damped to count as a plasmon. The lowest zero that is sharp, or has little loss, is the plasmon at 13.09 eV.", "For light polarised across c, the ε₂ of the transitions between bands is already over 1 at 0.3 eV, the lowest energy that is looked at, so no onset is given. A clear window, in which it stays under 1 just above the plasmon, is looked for only where the plasmon lies under 5 eV.", "At 633 nm, by axis, ε is −0.22 + 30i across c and 2.5 + 23i along c. Depending on the polarisation, it reflects 60% across c and 54% along c, a contrast of 6 points.", "The absorption of a small sphere of it in water has no strong, clear peak between 0.5 and 5 eV, but rises to 50 μm² per μm³ by 5 eV. The sphere's plasmon needs ε₁ near −3.5 and a small ε₂.", "From 1.96 eV to 2.78 eV, ε₁ is negative for one polarisation and positive for another, and that is the widest of several such stretches. But to count as hyperbolic it has to be larger in size than ε₂ in both, and no such range is 0.05 eV wide. Within that stretch it comes nearest at 2.24 eV, where ε is −5.0 + 24i across c and 3.1 + 22i along c."]}, "run_times": {"this_property": ["r²SCAN single point with independent-particle optics (8 atoms, 400 k-points, 200-point k-mesh for the optics, 142 bands, k·p interpolation between the k-points): 69 s on 4 vCPUs (AMD EPYC)."]}}